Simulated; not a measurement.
{"formula": "PtInTeO6", "space_group": "P4_2nm", "property": "relaxed structure and formation energy", "method": {"name": "r²SCAN", "program": "dft", "known_error": "On oxides and halides in our tests, it missed measured formation enthalpies by 0.07 eV per atom and volumes by 1% on average. Its competing phases and elements may have used any of our builds. Put on one zero, their energies agreed within 0.13 meV per atom in nine of ten, but about one magnetic run in fifty ended in another state."}, "notes": ["A learned potential took the relaxation's first steps, and DFT finished it. No distortion of lower symmetry was looked for, except any that an order of spins or orbitals brings, so the crystal may be unstable against one.", "The values with spin–orbit coupling rest on a further run, with no atom moved. All the others leave it out.", "The hull is built from a list of measured and predicted phases of these elements, in the same method. Most of those were relaxed by a learned potential and then loosely by DFT, which in a few left the potential's cell as it was.", "In our tests the cohesive energies of 22 transition metals missed by 0.4 eV per atom on average, and a compound carries its elements' errors in proportion.", "The states at the Fermi level are averaged over about 0.1 eV.", "A label such as O1 counts that element's sites, in the structure's order.", "Our list of phases has no other structure of this formula, so none was compared."], "values": {"formation_energy_eV_per_atom": -1.066, "energy_above_hull_meV_per_atom": 115, "cohesive_energy_eV_per_atom": 4.11, "band_gap_eV": 0.0, "states_at_fermi_level_per_eV_per_atom": 0.17, "unenhanced_sommerfeld_coefficient_mJ_per_K2_per_mol_of_atoms": 0.39, "density_g_per_cm3": 8.05, "volume_Å3_per_atom": 12.23, "magnetic_order": "none", "formation_energy_with_spin_orbit_eV_per_atom": -1.067, "band_gap_with_spin_orbit_eV": 0.0, "states_at_fermi_level_with_spin_orbit_per_eV_per_atom": 0.18, "dimensions_of_bonding": 3, "is_polar": true, "nearest_neighbours_Å": {"Te–O": 2.01, "Pt–O": 2.02, "In–O": 2.13}, "neighbours": {"Pt": "6 O (2 at 2.02 and 4 at 2.05 Å) [PtO₆ octahedron, angles 75 to 102°]", "In": "6 O (2 at 2.13 and 4 at 2.15 Å) [InO₆ octahedron, angles 77 to 103°]", "Te": "6 O (2 at 2.01, 2 at 2.03 and 2 at 2.05 Å) [TeO₆ octahedron, angles 75 to 101°]", "O1": "1 Pt at 2.02 Å, 1 Te at 2.03 Å and 1 In at 2.15 Å", "O2": "1 Pt at 2.05 Å, 1 Te at 2.05 Å and 1 In at 2.13 Å", "O3": "1 Te at 2.01 Å, 1 Pt at 2.05 Å and 1 In at 2.15 Å"}, "shortest_distances_of_other_pairs_Å": {"Pt–In": 3.21}, "lowest_mixture_of_other_formulas": [{"formula": "Pt2In2O7", "space_group": "Fd-3m", "share_of_atoms": 0.611, "formation_energy_eV_per_atom": -1.295, "structure_is_from": "the Materials Project"}, {"formula": "Te2O5", "space_group": "P2_1", "share_of_atoms": 0.389, "formation_energy_eV_per_atom": -1.001, "structure_is_from": "the Materials Project"}], "energy_above_that_mixture_meV_per_atom": 115}, "structure": {"cell": {"a": 4.785, "c": 9.613}, "sites": [["Pt", "2a", 0, 0, 0], ["In", "2a", 0, 0, 0.3343], ["Te", "2a", 0, 0, 0.6655], ["O", "4c", 0.1821, 0.1821, 0.8333], ["O", "4c", 0.197, 0.197, 0.1614], ["O", "4c", 0.198, 0.198, 0.5097]], "relaxed_in": "r²SCAN", "before_relaxation": {"source": "a calculated one from the Alexandria database", "space_group": "P4_2nm", "cell": {"a": 4.843, "c": 9.748}, "sites": [["Pt", "2a", 0, 0, 0], ["In", "2a", 0, 0, 0.3344], ["Te", "2a", 0, 0, 0.6654], ["O", "4c", 0.1817, 0.1817, 0.8342], ["O", "4c", 0.1952, 0.1952, 0.1611], ["O", "4c", 0.1987, 0.1987, 0.5086]]}}, "notes_on_the_results": {"notes": ["Through its 6 O, Pt shares edges with 1 In and 1 Te, and corners with 4 In and 4 Te. Through its 6 O, In shares edges with 1 Pt and 1 Te, and corners with 4 Pt and 4 Te. Through its 6 O, Te shares edges with 1 Pt and 1 In, and corners with 4 Pt and 4 In.", "The formation energy is relative to fcc Pt, tetragonal In, trigonal Te and O₂ molecules.", "No lower state came from starting with parallel or opposed spins.", "Its electrons could fill whole bands, but these overlap the next by at least 1.22 eV."]}, "run_times": {"relaxation_and_ground_state": ["The learned potential PET-MAD, first guess at the structure, which DFT may not use (18 atoms): 15 s on 4 vCPUs (AMD EPYC).", "r²SCAN single point, 9 runs (18 atoms): from 13 s (100 k-points, light settings) to 37 s (432 k-points) on 4 vCPUs (AMD EPYC), summing to 3.3 min.", "r²SCAN single point, 4 runs (36 atoms, spin-polarised, light settings): from 15 s (75 k-points) to 21 s (54 k-points) on 16 vCPUs (AMD EPYC), summing to 71 s.", "r²SCAN relaxation (18 atoms, 192 k-points, 8 steps): 21 s on 16 vCPUs (AMD EPYC).", "r²SCAN single point with band energies (18 atoms, 192 k-points, bands at 121 k-points): 21 s on 16 vCPUs (AMD EPYC).", "r²SCAN single point with density of states (18 atoms, 108 k-points, 864-point k-mesh for the density of states): 16 s on 16 vCPUs (AMD EPYC).", "r²SCAN+SOC single point with density of states (18 atoms, 108 k-points, 864-point k-mesh for the density of states): 43 s on 16 vCPUs (AMD EPYC).", "Together these used 60 vCPU-minutes."]}}